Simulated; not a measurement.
{"formula": "Mo2C", "space_group": "Pnnm", "property": "electron–phonon coupling and superconductivity", "method": {"name": "Harmonic phonons and their coupling to the electrons by linear response in r²SCAN, without spin–orbit coupling, and then the isotropic Eliashberg equations, with an assumed μ* of 0.13, the conventional value (arXiv:cond-mat/9604124), which we take at the phonons' root mean square energy", "program": "dft", "known_error": "In our tests on 39 superconductors it gave 0.3 to 5.5 times the measured transition temperature, and typically 1.3 times, on 20 its λ was typically 1.5 times the value inferred from experiment, and a few metals that hardly superconduct, or don't, got transitions of up to 12 K."}, "notes": ["The mesh of phonons stands for a supercell 11 Å wide. The electrons' smearing of 0.4 eV, with which the phonons were calculated, can hide a weak charge-density wave. For the sums over the Fermi surface, the phonons and their coupling were interpolated onto a much denser mesh.", "Our own script gets the gap at 0 K, which is Δ and not 2Δ, from the isotropic transition by Mitrović's fit, the coherence length from that gap, and the penetration depth from λ and the plasma energy, as means over directions for a crystal without defects."], "values": {"electron_phonon_coupling_lambda": 0.74, "lambda_by_the_element_that_moves": {"Mo": 0.64, "C": 0.1}, "three_lowest_branches_share_of_lambda_percent": 29, "most_strongly_coupled_share_of_the_zone_that_gives_half_of_lambda_percent": 45, "superconducting_temperature_K": 7.9, "superconducting_temperature_at_other_mu_star_K": {"0.10": 10, "0.16": 5.8}, "superconducting_temperature_anisotropic_K": 8.4, "superconducting_temperature_by_mcmillans_formula_K": 8.6, "superconducting_temperature_by_allen_and_dynes_formula_K": 8.9, "superconducting_gap_meV": 1.2, "gap_spread_percent": 36, "london_penetration_depth_nm": 43, "coherence_length_nm": 53, "sommerfeld_coefficient_with_phonon_enhancement_mJ_per_K2_per_mol_of_formula_units": 7.1, "states_of_both_spins_at_fermi_level_per_eV_per_atom": 0.57, "plasma_energy_eV": 6.1, "root_mean_square_fermi_speed_1e6_m_per_s": 0.55, "coupling_weighted_logarithmic_mean_phonon_energy_meV": 24, "coupling_weighted_root_mean_square_phonon_energy_meV": 33, "lambda_times_mean_square_phonon_energy_meV2": 830, "phonon_energy_below_which_half_of_lambda_lies_meV": 21, "highest_phonon_energy_meV": 86}, "measured": ["Measured on Mo2C (Pbcn): Sommerfeld coefficient 1.87 mJ/(K² mol of atoms) (at a low temperature, from the heat capacity, on a polycrystal).", "Measured on Mo2C (α-Mo2C, orthorhombic, carbon ordered, Pbcn): Sommerfeld coefficient 2.27 mJ/(K²·mol of atoms).", "Measured on Mo2C (alpha-Mo2C, orthorhombic, Pbcn): Sommerfeld coefficient 2.27 mJ/(K²·mol of atoms) (polycrystal, nominal composition Mo0.65C0.35, calorimetry).", "Measured on Mo2C (Pbcn): electron–phonon coupling constant 0.51 (polycrystal, by McMillan's formula, inverted McMillan formula).", "Measured on Mo2C (phase not stated): superconducting temperature 2.9 K.", "Measured on Mo2C (phase not stated): superconducting temperature 2.78 K (possibly carbon-deficient).", "Measured on Mo2C (phase not stated): superconducting temperature 2.78 K."], "structure": {"cell": {"a": 4.694, "b": 5.247, "c": 3.019}, "sites": [["Mo", "4g", 0.2415, 0.345, 0], ["C", "2a", 0, 0, 0]], "relaxed_in": "r²SCAN", "starting_structure": "a calculated one from the Alexandria database"}, "ground_state": {"method": "r²SCAN", "program": "dft", "energy_above_hull_meV_per_atom": 0, "magnetic_order": "none"}, "notes_on_the_results": {"notes": ["The anisotropic transition temperature is from equations that let the gap vary over the Fermi surface, and follow the density of states away from the Fermi level. At a quarter of that temperature, the middle 90% of the states at the Fermi level have gaps of 1.09 to 1.55 meV, a spread of 36% of their mean.", "With an eighth of the points on the mesh for the Fermi surface, λ comes out within 1%, and the transition 0.1 K lower. The full mesh's density of states is within 3% of the converged one. The phonons' own mesh wasn't refined."]}, "run_times": {"this_property": ["r²SCAN single point, 2 runs (6 atoms): 8 s (128 k-points) and 21 s (1,152 k-points) on 4 vCPUs (Intel Xeon).", "r²SCAN relaxation (6 atoms, 504 k-points, 4 steps): 17 s on 4 vCPUs (Intel Xeon).", "r²SCAN DFPT electron–phonon coupling with its ground state, Boltzmann resistivity and Eliashberg equations (6 atoms, 432 k-points, 16-point q-mesh, 8,192-point fine k- and q-mesh): 14 min on 60 vCPUs (Intel Xeon).", "Together these used 14 vCPU-hours."]}}